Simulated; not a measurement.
{"series": "the step Si–Si + a free H atom → Si• + H–Si, or a bridge of H, at the O vacancy of amorphous SiO₂ in a stack of SiO₂ on the polar faces of 4H-SiC, by its depth at interface 1, the Si face, (0001), of 4H-SiC under SiO₂", "what_changes": "its depth, and with it the local bonds and strain, which differ from site to site", "about": "These values are gathered from the members' own records, and the series may have further members that aren't given here. A pair of members is compared in the methods that have both. The methods disagree on it if two put it in opposite orders, each by more than any stated margin, and it's otherwise too close to tell if one is within that margin. Signs are counted likewise. A percentage is null where the mean size is within the margin. Agreement between methods doesn't show that they're right.", "quantities": [{"quantity": "the barrier from the start, in eV", "methods_and_checks": ["Plane-wave PAW DFT, with waves that fade out about a cutoff of 510 eV and end at 561, the one k-point (¼, ¼, ¼) and 0.01 eV of Gaussian smearing. A learned potential proposed each route, and r²SCAN and HSE06 each relaxed its ends and its elastic band, unless a member's note says otherwise. The other hybrids are single points on HSE06's path, and the other functionals on r²SCAN's. Each member has its own lowest route, so the partner atoms can differ, as well as what the series changes. A route has a start and an end. Each is this route's own local minimum, with the reactants or the products side by side, and their lowest form can lie well under it. A site alone was relaxed once from the clean stack's structure, with no search for lower forms. Against 10 measured activation energies of H₂'s reaction with dangling bonds and of the H's loss, with zero-point terms, HSE06 was 0.35 eV off on average (16% of their size). That missed our marks, but beat predicting no change between like cases. The others' mean misses were: HISS 0.36 eV (17%), r²SCAN 0.39 eV (18%). At the Si and Ge of a channel, its barriers counted from H₂ in the gas were on average 0.33 eV too low (21%), and its energies to free an H atom 0.48 eV too high (18%). Some of the measured barriers count from H₂ dissolved in the oxide, which could move that first error by 0.1 eV (6%) either way. Those are all in Si, SiGe, SiC or SiO₂, and no other material's, passivant's or step's energy was checked."], "members": [{"member": "at a depth of 3.1 Å (O278, which was bonded to four O)", "note": "In r²SCAN another route's start, with the reactants placed otherwise, lies 0.09 eV under this one's, so the barrier from there is that much higher.", "r²SCAN": 0.7}, {"member": "at a depth of 3.5 Å (O232, which was bonded to four O)", "note": "In HSE06 and r²SCAN the start lies under 0.03 eV below the top, and so is hardly a minimum. In r²SCAN another route's start, with the reactants placed otherwise, lies 0.30 eV under this one's, so the barrier from there is that much higher. In r²SCAN another route's end, with the products placed otherwise, lies 0.11 eV under this one's, so the barrier from there is that much higher.", "HSE06": 0.02, "HISS": 0.02, "LC-ωPBE": 0.01, "r²SCAN": 0.01, "r²SCAN+rVV10": 0.0, "RPBE": 0.01}, {"member": "at a depth of 5.2 Å (O221, which was bonded to four O)", "note": "In HSE06 the path from the start has to climb at least 0.36 eV out of a well past the top, which is more than its barrier. So no rate is given that way. In HSE06 the path passes a well of at least 0.36 eV, so it is more than one step, and only one of its tops was climbed. In r²SCAN the start lies under 0.03 eV below the top, and so is hardly a minimum. In r²SCAN the path from the start has to climb at least 1.30 eV out of a well past the top, which is more than its barrier. So no rate is given that way. In r²SCAN the path passes a well of at least 1.30 eV, so it is more than one step, and only one of its tops was climbed.", "HSE06": 0.05, "HISS": 0.07, "LC-ωPBE": 0.08, "r²SCAN": 0.02, "r²SCAN+rVV10": 0.03, "RPBE": 0.05}]}, {"quantity": "the reverse barrier, in eV", "methods_and_checks": ["Plane-wave PAW DFT, with waves that fade out about a cutoff of 510 eV and end at 561, the one k-point (¼, ¼, ¼) and 0.01 eV of Gaussian smearing. A learned potential proposed each route, and r²SCAN and HSE06 each relaxed its ends and its elastic band, unless a member's note says otherwise. The other hybrids are single points on HSE06's path, and the other functionals on r²SCAN's. Each member has its own lowest route, so the partner atoms can differ, as well as what the series changes. A route has a start and an end. Each is this route's own local minimum, with the reactants or the products side by side, and their lowest form can lie well under it. A site alone was relaxed once from the clean stack's structure, with no search for lower forms. Against 10 measured activation energies of H₂'s reaction with dangling bonds and of the H's loss, with zero-point terms, HSE06 was 0.35 eV off on average (16% of their size). That missed our marks, but beat predicting no change between like cases. The others' mean misses were: HISS 0.36 eV (17%), r²SCAN 0.39 eV (18%). At the Si and Ge of a channel, its barriers counted from H₂ in the gas were on average 0.33 eV too low (21%), and its energies to free an H atom 0.48 eV too high (18%). Some of the measured barriers count from H₂ dissolved in the oxide, which could move that first error by 0.1 eV (6%) either way. Those are all in Si, SiGe, SiC or SiO₂, and no other material's, passivant's or step's energy was checked."], "members": [{"member": "at a depth of 3.1 Å (O278, which was bonded to four O)", "note": "In r²SCAN another route's start, with the reactants placed otherwise, lies 0.09 eV under this one's, so the barrier from there is that much higher."}, {"member": "at a depth of 3.5 Å (O232, which was bonded to four O)", "note": "In HSE06 and r²SCAN the start lies under 0.03 eV below the top, and so is hardly a minimum. In r²SCAN another route's start, with the reactants placed otherwise, lies 0.30 eV under this one's, so the barrier from there is that much higher. In r²SCAN another route's end, with the products placed otherwise, lies 0.11 eV under this one's, so the barrier from there is that much higher.", "HSE06": 2.09, "HISS": 2.24, "LC-ωPBE": 2.15, "r²SCAN": 2.04, "r²SCAN+rVV10": 1.99, "RPBE": 1.88}, {"member": "at a depth of 5.2 Å (O221, which was bonded to four O)", "note": "In HSE06 the path from the start has to climb at least 0.36 eV out of a well past the top, which is more than its barrier. So no rate is given that way. In HSE06 the path passes a well of at least 0.36 eV, so it is more than one step, and only one of its tops was climbed. In r²SCAN the start lies under 0.03 eV below the top, and so is hardly a minimum. In r²SCAN the path from the start has to climb at least 1.30 eV out of a well past the top, which is more than its barrier. So no rate is given that way. In r²SCAN the path passes a well of at least 1.30 eV, so it is more than one step, and only one of its tops was climbed.", "HSE06": 1.98, "HISS": 2.22, "LC-ωPBE": 2.19, "r²SCAN": 1.96, "r²SCAN+rVV10": 1.94, "RPBE": 1.49}]}, {"quantity": "the reaction energy, in eV", "methods_and_checks": ["Plane-wave PAW DFT, with waves that fade out about a cutoff of 510 eV and end at 561, the one k-point (¼, ¼, ¼) and 0.01 eV of Gaussian smearing. A learned potential proposed each route, and r²SCAN and HSE06 each relaxed its ends and its elastic band, unless a member's note says otherwise. The other hybrids are single points on HSE06's path, and the other functionals on r²SCAN's. Each member has its own lowest route, so the partner atoms can differ, as well as what the series changes. A route has a start and an end. Each is this route's own local minimum, with the reactants or the products side by side, and their lowest form can lie well under it. A site alone was relaxed once from the clean stack's structure, with no search for lower forms. Against 10 measured activation energies of H₂'s reaction with dangling bonds and of the H's loss, with zero-point terms, HSE06 was 0.35 eV off on average (16% of their size). That missed our marks, but beat predicting no change between like cases. The others' mean misses were: HISS 0.36 eV (17%), r²SCAN 0.39 eV (18%). At the Si and Ge of a channel, its barriers counted from H₂ in the gas were on average 0.33 eV too low (21%), and its energies to free an H atom 0.48 eV too high (18%). Some of the measured barriers count from H₂ dissolved in the oxide, which could move that first error by 0.1 eV (6%) either way. Those are all in Si, SiGe, SiC or SiO₂, and no other material's, passivant's or step's energy was checked."], "members": [{"member": "at a depth of 3.1 Å (O278, which was bonded to four O)", "note": "In r²SCAN another route's start, with the reactants placed otherwise, lies 0.09 eV under this one's, so the barrier from there is that much higher.", "HSE06": -1.23, "HISS": -1.22, "LC-ωPBE": -1.22, "r²SCAN": -1.25, "r²SCAN+rVV10": -1.24, "RPBE": -1.37}, {"member": "at a depth of 3.5 Å (O232, which was bonded to four O)", "note": "In HSE06 and r²SCAN the start lies under 0.03 eV below the top, and so is hardly a minimum. In r²SCAN another route's start, with the reactants placed otherwise, lies 0.30 eV under this one's, so the barrier from there is that much higher. In r²SCAN another route's end, with the products placed otherwise, lies 0.11 eV under this one's, so the barrier from there is that much higher.", "HSE06": -2.07, "HISS": -2.22, "LC-ωPBE": -2.13, "r²SCAN": -2.03, "r²SCAN+rVV10": -1.99, "RPBE": -1.87}, {"member": "at a depth of 5.2 Å (O221, which was bonded to four O)", "note": "In HSE06 the path from the start has to climb at least 0.36 eV out of a well past the top, which is more than its barrier. So no rate is given that way. In HSE06 the path passes a well of at least 0.36 eV, so it is more than one step, and only one of its tops was climbed. In r²SCAN the start lies under 0.03 eV below the top, and so is hardly a minimum. In r²SCAN the path from the start has to climb at least 1.30 eV out of a well past the top, which is more than its barrier. So no rate is given that way. In r²SCAN the path passes a well of at least 1.30 eV, so it is more than one step, and only one of its tops was climbed.", "HSE06": -1.94, "HISS": -2.15, "LC-ωPBE": -2.11, "r²SCAN": -1.94, "r²SCAN+rVV10": -1.91, "RPBE": -1.45}], "agreement": {"margin": 0.05, "all methods": {"on_each_member's_sign": {"agree": 3, "disagree": 0}, "on_each_pair's_order": {"agree": 2, "disagree": 0, "too_close_to_tell": 1}}, "HISS against HSE06": {"on_each_member's_sign": {"agree": 3, "disagree": 0}, "on_each_pair's_order": {"agree": 3, "disagree": 0}, "mean_difference": -0.117, "mean_absolute_difference_as_percent_of_the_mean_size": 7.1, "mean_absolute_difference_in_changes_between_members_as_percent_of_their_mean_size": 26.2}, "LC-ωPBE against HSE06": {"on_each_member's_sign": {"agree": 3, "disagree": 0}, "on_each_pair's_order": {"agree": 2, "disagree": 0, "too_close_to_tell": 1}, "mean_difference": -0.0733, "mean_absolute_difference_as_percent_of_the_mean_size": 4.6, "mean_absolute_difference_in_changes_between_members_as_percent_of_their_mean_size": 21.4}, "r²SCAN against HSE06": {"on_each_member's_sign": {"agree": 3, "disagree": 0}, "on_each_pair's_order": {"agree": 3, "disagree": 0}, "mean_difference": 0.00667, "mean_absolute_difference_as_percent_of_the_mean_size": 1.1, "mean_absolute_difference_in_changes_between_members_as_percent_of_their_mean_size": 7.1}, "r²SCAN+rVV10 against HSE06": {"on_each_member's_sign": {"agree": 3, "disagree": 0}, "on_each_pair's_order": {"agree": 3, "disagree": 0}, "mean_difference": 0.0333, "mean_absolute_difference_as_percent_of_the_mean_size": 2.3, "mean_absolute_difference_in_changes_between_members_as_percent_of_their_mean_size": 10.7}, "RPBE against HSE06": {"on_each_member's_sign": {"agree": 3, "disagree": 0}, "on_each_pair's_order": {"agree": 3, "disagree": 0}, "mean_difference": 0.183, "mean_absolute_difference_as_percent_of_the_mean_size": 15.8, "mean_absolute_difference_in_changes_between_members_as_percent_of_their_mean_size": 75.0}}}, {"quantity": "the top's height over the separated reactants, with the site neutral, any molecule in the gas and any carrier at the band edge of 4H-SiC, in eV", "methods_and_checks": ["Plane-wave PAW DFT, with waves that fade out about a cutoff of 510 eV and end at 561, the one k-point (¼, ¼, ¼) and 0.01 eV of Gaussian smearing. A learned potential proposed each route, and r²SCAN and HSE06 each relaxed its ends and its elastic band, unless a member's note says otherwise. The other hybrids are single points on HSE06's path, and the other functionals on r²SCAN's. Each member has its own lowest route, so the partner atoms can differ, as well as what the series changes. A route has a start and an end. Each is this route's own local minimum, with the reactants or the products side by side, and their lowest form can lie well under it. A site alone was relaxed once from the clean stack's structure, with no search for lower forms. Against 10 measured activation energies of H₂'s reaction with dangling bonds and of the H's loss, with zero-point terms, HSE06 was 0.35 eV off on average (16% of their size). That missed our marks, but beat predicting no change between like cases. The others' mean misses were: HISS 0.36 eV (17%), r²SCAN 0.39 eV (18%). At the Si and Ge of a channel, its barriers counted from H₂ in the gas were on average 0.33 eV too low (21%), and its energies to free an H atom 0.48 eV too high (18%). Some of the measured barriers count from H₂ dissolved in the oxide, which could move that first error by 0.1 eV (6%) either way. Those are all in Si, SiGe, SiC or SiO₂, and no other material's, passivant's or step's energy was checked."], "members": [{"member": "at a depth of 3.1 Å (O278, which was bonded to four O)", "note": "In r²SCAN another route's start, with the reactants placed otherwise, lies 0.09 eV under this one's, so the barrier from there is that much higher."}, {"member": "at a depth of 3.5 Å (O232, which was bonded to four O)", "note": "In HSE06 and r²SCAN the start lies under 0.03 eV below the top, and so is hardly a minimum. In r²SCAN another route's start, with the reactants placed otherwise, lies 0.30 eV under this one's, so the barrier from there is that much higher. In r²SCAN another route's end, with the products placed otherwise, lies 0.11 eV under this one's, so the barrier from there is that much higher.", "HSE06": 0.44, "HISS": 0.42, "LC-ωPBE": 0.43, "r²SCAN": 0.24, "r²SCAN+rVV10": 0.16, "RPBE": 0.62}, {"member": "at a depth of 5.2 Å (O221, which was bonded to four O)", "note": "In HSE06 the path from the start has to climb at least 0.36 eV out of a well past the top, which is more than its barrier. So no rate is given that way. In HSE06 the path passes a well of at least 0.36 eV, so it is more than one step, and only one of its tops was climbed. In r²SCAN the start lies under 0.03 eV below the top, and so is hardly a minimum. In r²SCAN the path from the start has to climb at least 1.30 eV out of a well past the top, which is more than its barrier. So no rate is given that way. In r²SCAN the path passes a well of at least 1.30 eV, so it is more than one step, and only one of its tops was climbed.", "HSE06": 0.13, "HISS": 0.13, "LC-ωPBE": 0.15, "r²SCAN": -0.04, "r²SCAN+rVV10": -0.11, "RPBE": 0.27}]}]}